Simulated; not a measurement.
{"formula": "YFe2", "space_group": "Fd-3m", "property": "relaxed structure and ground state", "method": {"name": "r²SCAN+rVV10", "program": "dft", "in_general": "The crystal is relaxed with density functional theory in a plane-wave PAW code, using r²SCAN+rVV10, with spin. That is r²SCAN, a meta-GGA functional, with the nonlocal rVV10 term for dispersion forces. DFT starts from a learned potential's guess (PET-MAD or PET-OMat) where that lies near the starting structure, and from the starting structure too where the guess goes far. A few collinear magnetic orders are tried wherever a moment survives, and the relaxation keeps the starting symmetry unless such an order lowers it. All this is at 0 K, for perfectly ordered crystals, without zero-point energy, spin–orbit coupling or a Hubbard U.", "caveats": ["In our tests, without rVV10, r²SCAN made most magnetic metals' net moments too large, a few by over half. A weak moment can be several times too large, and even a large one may not be real.", "r²SCAN puts the magnetic metals Cr, Fe and Co too low in energy beside many of their compounds, so one that has been made can seem unstable, most of all where that element is among its competing phases. In our tests, the formation energies of CoSb, Co₂P, Zr₂Co, HfCo₂, FeGe, FeSi and Cr₃Si lay about 0.1 to 0.2 eV per atom above measured ones, but those of Pt's alloys with Cr or Fe (CrPt₃, FePt, FePt₃ and Fe₃Pt) lay about as far below."]}, "notes": ["r²SCAN puts the magnetic metals Cr, Fe and Co too low in energy beside many of their compounds, so one that has been made can seem unstable, most of all where that element is among its competing phases. In our tests, the formation energies of CoSb, Co₂P, Zr₂Co, HfCo₂, FeGe, FeSi and Cr₃Si lay about 0.1 to 0.2 eV per atom above measured ones, but those of Pt's alloys with Cr or Fe (CrPt₃, FePt, FePt₃ and Fe₃Pt) lay about as far below.", "In our tests, without rVV10, r²SCAN made most magnetic metals' net moments too large, a few by over half. A weak moment can be several times too large, and even a large one may not be real."], "structure": {"origin_choice": 2, "cell": {"a": 7.326}, "sites": [["Y", "8a", 0.125, 0.125, 0.125], ["Fe", "16d", 0.5, 0.5, 0.5]], "relaxed_in": "r²SCAN+rVV10", "starting_structure": "a calculated one from the Materials Project", "before_relaxation": {"space_group": "Fd-3m", "origin_choice": 2, "cell": {"a": 7.349}, "sites": [["Y", "8a", 0.125, 0.125, 0.125], ["Fe", "16d", 0.5, 0.5, 0.5]]}}, "values": {"volume_Å3_per_atom": 16.39, "density_g_per_cm3": 6.78, "formation_energy_eV_per_atom": 0.04, "cohesive_energy_eV_per_atom": 4.69, "band_gap_eV": 0.0, "magnetic_order": "ferrimagnetic", "net_spin_moment_μB_per_formula_unit": 3.69, "largest_atomic_spin_moment_μB": 2.56}, "notes_on_the_results": {"notes": ["Relaxed YFe₂: space group Fd-3m, 6 atoms in the primitive cell, 16.39 Å³ per atom, 6.78 g/cm³", "Neighbours: Y has 12 Fe at 3.04 Å and 4 Y at 3.17 Å. Fe has 6 Fe at 2.59 Å and 6 Y at 3.04 Å [icosahedron].", "Formation energy: 0.040 eV per atom, from hcp Y (space group P6_3/mmc, ferromagnetic in r²SCAN+rVV10, unlike the real metal; the moments lower it by about 40 meV per atom) and ferromagnetic bcc Fe (space group Im-3m).", "Cohesive energy: 4.69 eV per atom, from free atoms. The elements' own are Y 4.34, Fe 4.92. The calculated values leave out spin–orbit coupling, which lowers the cohesive energy of this crystal by 0.05 eV per atom, to 4.64. That estimate has only the changes in the elements' own cohesive energies.", "Magnetism: ferrimagnetic, with a net moment of 3.69 μB per formula unit (μ₀M = 0.874 T). The moments within atomic spheres, whose radii are about 0.4 of each atom's shortest bond and so grow with it, are Y −0.55, Fe 2.56 μB.", "This is the lowest state found from seven collinear starts. On the structure relaxed from parallel spins, rougher runs with fewer k-points give the states these energies in meV per Fe, by the share of Fe–Fe pairs that are opposed: parallel on Fe with Y opposed, 0; 1/4 at 2.59 Å and half at 4.49 Å, +122; 1/3 at 2.59 Å and 2/3 at 4.49 Å, +161; 2/3 at 2.59 Å and 1/3 at 4.49 Å, +303. With each relaxed and with the full k-points, the best other state whose large spins aren't parallel lies 85 meV per Fe higher. The list leaves out further states, from +324 up.", "Band gap (r²SCAN+rVV10): none, so it is a metal. The density of states at the Fermi level, averaged over about 0.1 eV, is 1.08 per eV per atom. Its spin polarisation is 73%, in favour of the minority spin."]}, "run_times": {"this_calculation": ["r²SCAN+rVV10 single point, 2 runs (6 atoms, spin-polarised): 10 s (5×5×5 k-mesh) and 11 s (7×7×7 k-mesh, light settings) on 4 vCPUs.", "r²SCAN+rVV10 relaxation (6 atoms, 432 k-points, spin-polarised, 5 steps): 12 s on 4 vCPUs (AMD EPYC).", "r²SCAN+rVV10 relaxation, 2 runs (12 atoms, spin-polarised): 15 s (196 k-points, 7 steps) and 33 s (245 k-points, 5 steps) on 16 vCPUs (AMD EPYC).", "r²SCAN+rVV10 single point, 8 runs: from 4 s (6 atoms, 7×7×7 k-mesh, light settings) to 25 s (12 atoms, 216 k-points, spin-polarised, light settings) on 4 vCPUs, summing to 82 s.", "r²SCAN+rVV10 single point, 2 runs (12 atoms, spin-polarised): 11 s (500 k-points) and 15 s (256 k-points, light settings) on 16 vCPUs (AMD EPYC).", "r²SCAN+rVV10 single point with band energies (6 atoms, 1,024 k-points, bands at 96 k-points, spin-polarised): 5 s on 16 vCPUs (AMD EPYC).", "Together these used 29 vCPU-minutes."]}}